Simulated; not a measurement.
{"formula": "Mg2MnNi2", "space_group": "Immm", "property": "electric field gradients and quadrupole couplings", "method": {"name": "r²SCAN", "program": "our DFT code", "known_error": "In our tests on 74 crystals, none a known magnet or with a U, 83 quadrupole couplings lay typically 10% from the measured ones, but small ones can be far off, and in four salts with nearly degenerate d orbitals Fe's Mössbauer splittings were mostly 1.6 to 3 times too large."}, "notes": ["The gradients are for atoms at rest. Vzz is the tensor's principal value of largest size. A coupling is the size of eQVzz/h, for the isotope's tabulated quadrupole moment Q (Stone, IAEA, INDC(NDS)-0833, 2021).", "The gradient at Ni is less sure than the known error says. In our repeats of gradients over 0.3 × 10²¹ V/m² that passed our other checks, our DFT code's and VASP's sizes differed by over a quarter at 17 of 48 sites of Ni and 12 of 44 of Ir, against 4% of all others.", "The gradients are those of the magnetic state, whose order, uneven filling of the orbitals or slight distortion can give a site a gradient or an asymmetry that the structure's symmetry forbids. Where it makes a site's atoms differ, the largest is given. An NQR line leaves out the hyperfine field of that order, which would split it.", "The remaining notes are on the crystal's structure and ground state.", "r²SCAN can give a metal moments that are too large, or that the real one lacks, and can choose the wrong order."], "caution": "Some of these results are doubtful; see the notes after them.", "structure": {"cell": {"a": 3.914, "b": 5.085, "c": 7.609}, "sites": [["Mg", "4i", 0, 0, 0.2968], ["Mn", "2b", 0, 0.5, 0.5], ["Ni", "4g", 0, 0.275, 0]], "relaxed_in": "r²SCAN", "starting_structure": "a calculated one from the Alexandria database"}, "values": {"sites": {"Mg": {"Vzz_1e21_V_per_m2": -1.36, "asymmetry": 0.22, "isotope": "25Mg", "quadrupole_coupling_size_MHz": 6.54, "highest_NQR_line_MHz": 1.94}, "Mn": {"Vzz_1e21_V_per_m2": 7.28, "asymmetry": 0.68, "Vzz_axis": "along c", "isotope": "55Mn", "quadrupole_coupling_size_MHz": 58.1, "highest_NQR_line_MHz": 16.2}, "Ni": {"Vzz_1e21_V_per_m2": 2.33, "asymmetry": 0.98, "isotope": "61Ni", "quadrupole_coupling_size_MHz": 9.13, "highest_NQR_line_MHz": 5.24}}}, "ground_state": {"method": "r²SCAN", "program": "our DFT code", "energy_above_hull_meV_per_atom": 87, "magnetic_order": "ferromagnetic"}, "notes_on_the_results": {"notes": ["By Löwdin's projections, Mn's d orbitals hold 5.69 electrons, and dxy + dx²−y² − (dxz + dyz)/2 − dz² is +0.12, with z along the axis of Vzz. These counts move charge from anions to cations, so they compare only between sites with like neighbours, and to about 0.03 electron. A positive imbalance makes Vzz more positive, but uneven p orbitals, which aren't counted, often outweigh it.", "At Mg and Ni, a coarser mesh of k-points may change the gradient by up to a quarter, or by 0.04 × 10²¹ V/m² where it is small.", "Where the asymmetry is near 1, Vzz's sign and axis say little."]}, "run_times": {"this_property": ["Our DFT code, r²SCAN single point with electric field gradients, 2 runs (5 atoms, spin-polarised): 29 s (3,072 k-points) and 2.1 min (6,144 k-points) on 16 vCPUs.", "Our DFT code, r²SCAN single point (5 atoms, 1,536 k-points, spin-polarised): 1.8 min on 4 vCPUs (Intel Xeon).", "Together these used 48 vCPU-minutes."]}}